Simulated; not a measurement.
{"formula": "C14H12CdN8S2", "space_group": "P-1", "property": "refractive index and optical absorption", "method": {"name": "r²SCAN+rVV10 by independent particles, moved to HSE06's gap, without excitons, local fields, phonons or spin–orbit coupling", "program": "dft", "known_error": "In our tests on 54 crystals with direct gaps over 1.2 eV, it missed the refractive index measured below the gap by 3% on average, while Abbe numbers were about a quarter too high, and absorption near the edge was often only half the measured."}, "notes": ["Local fields would lower the index and the absorption most for light polarised perpendicular to its layers. In our tests on four layered semiconductors, that index less the one within the layers was 0.2 to 0.6 too high, so a large birefringence may be half the real one, and a small one many times too small or of the wrong sign.", "The onsets share the error of HSE06's gap. In our tests on 150 semiconductors to which it gave 1 to 4 eV, HSE06 missed the measured gap by 0.3 eV on average, and was up to about 1 eV too narrow in ionic ones.", "Coordinates of k are in the reciprocal axes of the conventional cell.", "The remaining notes are on the crystal's structure and ground state.", "The gap in r²SCAN+rVV10 is typically 20 to 30% too narrow, by our tests."], "values": {"refractive_index_at_long_wavelengths": 1.87, "electronic_permittivity": 3.48, "refractive_index_at_589_nm": 1.95, "refractive_index_at_589_nm_by_polarisation": {"at 56° from c": 1.7, "at 31° from b": 1.8, "at 23° from a": 2.3}, "birefringence_at_long_wavelengths": 0.478, "birefringence_at_589_nm": 0.601, "abbe_number": 12, "onset_of_direct_absorption_at_1_per_μm_eV": 3.23, "onset_above_band_gap_eV": 0.22, "onset_of_direct_absorption_at_10_per_μm_eV": 3.61, "direct_absorption_at_589_nm_per_μm": 0, "efficiency_of_an_ideal_solar_cell_0.5_μm_thick_by_direct_absorption_percent": 1.7}, "structure": {"cell": {"a": 5.959, "b": 7.328, "c": 10.306, "alpha": 70.77, "beta": 81.74, "gamma": 84.43}, "sites": [["Cd", "1a", 0, 0, 0], ["C", "2i", 0.1018, 0.2002, 0.3646], ["C", "2i", 0.1175, 0.1133, 0.2612], ["C", "2i", 0.2196, 0.7328, 0.8048], ["C", "2i", 0.2319, 0.6452, 0.703], ["C", "2i", 0.2733, 0.2885, 0.5461], ["C", "2i", 0.2771, 0.162, 0.4589], ["C", "2i", 0.5009, 0.2249, 0.8837], ["N", "2i", 0.0433, 0.8532, 0.8223], ["N", "2i", 0.0735, 0.6778, 0.6187], ["N", "2i", 0.319, 0.1648, 0.9096], ["N", "2i", 0.4196, 0.0179, 0.4554], ["H", "2i", 0.1236, 0.2634, 0.6236], ["H", "2i", 0.2607, 0.016, 0.2471], ["H", "2i", 0.252, 0.4403, 0.4834], ["H", "2i", 0.35, 0.7057, 0.8732], ["H", "2i", 0.375, 0.5472, 0.6893], ["H", "2i", 0.4258, 0.2608, 0.5976], ["S", "2i", 0.2485, 0.6853, 0.1584]], "relaxed_in": "r²SCAN+rVV10", "starting_structure": "a measured one from the Crystallography Open Database"}, "ground_state": {"method": "r²SCAN+rVV10", "program": "dft", "energy_above_hull_meV_per_atom": 273, "magnetic_order": "none"}, "notes_on_the_results": {"notes": ["Every transition is moved up by 1.14 eV, which makes the least direct gap 3.22 eV, as in HSE06. The band gap in HSE06 is 3.01 eV, and without phonons nothing is absorbed between the two.", "The transition across r²SCAN+rVV10's least direct gap, at the zone-boundary point k = (0.5, 0.5, 0.5), is weak: its Kane energy 2|p|²/m is 0.03 eV, as a mean over polarisations. The first transition at that point whose mean Kane energy is 1 eV or more lies 0.89 eV higher.", "Some polarisation reaches 1 per μm at 3.22 eV, and at 3.74 eV all of them do, a spread of 0.52 eV. The first polarisation lies at 53° from a and the last at 22° from b, 76° apart. In between, the strongest absorption falls back to 0.17 per μm, at 3.55 eV.", "Up to 10 eV, the mean ε₂, smoothed, has peaks of 4.6 at 3.8 eV, 0.62 at 5.1 eV, 1.4 at 5.9 eV and 6.3 at 6.7 eV.", "Sunlight (AM1.5G) offers 1.8 mA/cm² above the band gap of 3.01 eV, of which a film 500 nm thick on a mirror, with no reflection at its front, absorbs 0.7 by direct transitions. With only the radiative loss of a perfect absorber with that gap, a film's efficiency would be 1.7%.", "The remaining notes are on the crystal's structure and ground state.", "Its volume ends 5% smaller than in the measured structure from which it began. The calculation leaves out thermal and zero-point expansion."]}, "run_times": {"this_property": ["HSE06 single point with band energies (37 atoms, 24 k-points, bands at 5 k-points): 37 s on 16 vCPUs (AMD EPYC).", "r²SCAN+rVV10 single point with independent-particle optics, 2 runs (37 atoms, 60 k-points): 26 s (1 k-point for the optics, 50 empty bands) and 4.8 min (97 empty bands) on 16 vCPUs (AMD EPYC).", "Together these used 93 vCPU-minutes."]}}